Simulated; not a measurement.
{"formula": "YCuO2", "space_group": "P6_3/mmc", "property": "point defect", "of": {"defect": "Fe on Cu's site"}, "method": {"name": "r²SCAN supercell at one k-point, searched from several starting structures in PBEsol, corrected for its size, and set against HSE06's band edges", "program": "VASP 6.6.1, with our DFT code for the band edges and the permittivity, and pydefect 0.10.1 for the correction", "known_error": "Twenty-nine levels of Ti to Cu, nearly all in tetrahedral semiconductors, were 0.2 eV from measured ones on average, but both in gaps of over 3.5 eV were 0.8 too high; formation energies were 0.5 eV off for Schottky and Frenkel pairs, nearly all in halides, and a like calculation of neutral oxygen vacancies was 0.8 eV off."}, "notes": ["Charges from +3 to −3 were calculated, in a supercell of 72 atoms whose images lie 10.6 Å apart. There, at one mean-value k-point, away from Γ, VASP relaxed 34 defect structures with PBEsol, and then, with r²SCAN, the best at each charge that the defect held. A relaxation stops, often at its first step in the second functional, once it is predicted to gain under 4 meV more in the first or 8 meV in the second, and that gain is counted. One that runs out of steps may have up to 50 meV left. The size correction (after Kumagai and Oba) uses a static permittivity of 7.7 to 11.6 by axis.", "Only the nearest neighbours are listed, so longer bonds may be left out.", "The remaining notes are on the crystal's structure and ground state.", "r²SCAN binds monovalent Cu in oxides too weakly against divalent Cu and the metal, by about 0.1 eV for each Cu atom in our test against measurement. So it makes Cu₂O unstable against CuO and Cu, though the real one is stable.", "r²SCAN puts Cu's and Ag's filled d levels too high, so such a compound's gap is typically 0.8 to 1.5 eV too narrow, and can close."], "caution": "Some of these results are doubtful; see the notes after them.", "values": {"stable_charges": null, "transition_levels": null, "formation_energy_with_fermi_level_at_valence_band_top_eV": null, "formation_energy_with_fermi_level_in_mid_gap_eV": null}, "structure": {"cell": {"a": 3.533, "c": 11.329}, "sites": [["Y", "2a", 0, 0, 0], ["Cu", "2c", "1/3", "2/3", 0.25], ["O", "4f", "1/3", "2/3", 0.0904]], "relaxed_in": "r²SCAN", "starting_structure": "a calculated one from the Materials Project"}, "ground_state": {"method": "r²SCAN", "program": "our DFT code", "energy_above_hull_meV_per_atom": 20, "magnetic_order": "none"}, "notes_on_the_results": {"notes": ["The band edges are HSE06's, by our DFT code, 3.9 eV apart. Aligned by the mean electrostatic potential, HSE06's valence-band top lies 0.72 eV below r²SCAN's, and its conduction-band bottom 0.22 eV above r²SCAN's, whose gap is 3.00 eV with the supercell's settings. Unless it is said below, a deep level stays put while those edges move, so its depth changes by that edge's shift.", "The defect's levels aren't settled, since at a charge of +2 a run didn't finish or didn't settle.", "The study goes on without counting those runs of the defect, so none of the numbers below is settled. That leaves no calculated state at a charge of +2, though one there may be stable. It may lie far lower, so any formation energy below may be far too high, and any charge beyond those that were calculated is a guess. As the Fermi level rises through the gap, the defect's charge goes from +1 to 0, then −1, then −2, then −3. (+1/0) lies 1.49 eV above the valence-band top and 2.46 eV below the conduction-band bottom. (0/−1) lies 3.34 eV above the valence-band top and 0.61 eV below the conduction-band bottom. (−1/−2) lies 3.35 eV above the valence-band top and 0.59 eV below the conduction-band bottom. (−2/−3) lies 3.42 eV above the valence-band top and 0.52 eV below the conduction-band bottom.", "At a charge of +1, with four unpaired electrons and 87% of the atoms' spin on one Fe, it has 2 O at 1.79 Å, where Cu had 2 O at 1.81 Å. At a charge of 0, with three unpaired electrons and 94% of the atoms' spin on one Fe, it has 2 O at 1.81 Å, where Cu had 2 O at 1.81 Å. At a charge of −1, with four unpaired electrons and 86% of the atoms' spin on one Fe, it has 2 O at 1.86 Å, where Cu had 2 O at 1.81 Å, and lies 0.3 Å off the site, and 2 Cu atoms have moved 0.7 to 0.8 Å towards the defect's site. At a charge of −2, with three unpaired electrons and 86% of the atoms' spin on one Fe, it has 2 O at 1.86 Å, where Cu had 2 O at 1.81 Å, and 3 Cu atoms have moved 0.8 Å towards the defect's site. At a charge of −3, with four unpaired electrons and 87% of the atoms' spin on one Fe, it has 2 O at 1.91 Å, where Cu had 2 O at 1.81 Å, and 4 Cu atoms have moved 0.9 Å towards the defect's site.", "Formation energy, not settled: 2.24 eV with the Fermi level in mid-gap (0.75 eV at the valence-band top and 0.51 eV at the conduction-band bottom), under the conditions of growth that favour the defect most, with chemical potentials, counted from the elements at 0 K, of −2.07 eV for Fe and 0.00 eV for Cu, in equilibrium with elemental Cu, solid Y₂O₃ from the Materials Project and solid YFeO₃ from the Materials Project. These energies put the crystal 20 meV per atom above its competing phases of other formulas, which is within the functional's error, so it is taken as level with them, which narrows the chemical potentials' range or fixes them.", "At a charge of +1 the defect can capture an electron from the conduction-band bottom, which frees 2.46 eV. Its luminescence isn't settled, since its levels aren't, so these numbers are only for information. The atoms then move, by 1.6 amu^½ Å in mass-weighted distance, and give 0.37 eV to phonons, so the emission peaks at 2.09 eV. Of that relaxation, 0.22 eV is the correction for the cell's size, mostly for the ions' polarisation beyond it. The motion and its forces are only those within the cell. By the forces that set off that motion, the phonons' mean energy is 61 meV, and so the Huang–Rhys factor is 6.0. That makes the band 0.36 eV wide at half its height in the cold, and 0.39 eV at 300 K. The two states' parabolas cross 2.9 eV up, which is the classical barrier to capture without light. Any error in HSE06's gap passes into these energies.", "At a charge of +3 and −1 at least one starting structure didn't settle, or rearranged the whole cell, and is left out. Where Fe has a partly filled d or f shell, its levels are less sure, since r²SCAN misplaces such a shell."]}, "run_times": {"this_property": ["Our DFT code, r²SCAN single point (8 atoms, 98 k-points): 5 s on 4 vCPUs (Intel Xeon 6975P-C).", "Our DFT code, HSE06 single point with band energies (8 atoms, 98 k-points, bands at 2 k-points): 18 s on 16 vCPUs (AMD EPYC).", "Our DFT code, r²SCAN single point with band energies (8 atoms, 192 k-points, bands at 4 k-points): 6 s on 4 vCPUs (AMD EPYC).", "Our DFT code, r²SCAN DFPT Γ-point phonons, permittivity and Born charges with their ground state (8 atoms, 98 k-points, further k-points of its own for the field's response): 65 s on 4 vCPUs (Intel Xeon Platinum 8259CL).", "pydefect, finite-size charge corrections, 35 runs: 2 to 4 s each on 4 vCPUs, summing to 94 s.", "Its runs, timed or not, include those on the perfect crystal, and any on an element, but not those behind its hull of competing phases."]}}